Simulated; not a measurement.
{"formula": "Ti2Fe4Al3", "space_group": "P-3m1", "property": "magnetocrystalline anisotropy and orbital moments", "method": {"name": "r²SCAN with spin–orbit coupling, in the projected form, by second variation, summed by tetrahedra", "program": "dft", "known_error": "On 20 ferromagnetic metals in our tests, given their measured structures and orders, it had the measured easy direction for 16 and the anisotropy constant within a factor of two for 10, but another order can reverse its sign. r²SCAN has no unique form for spins that can tilt. On 60 random magnets with small cells, in the DFT code but with smearing, older PAW data and coarser k-meshes, the spin–orbit part in its multicollinear form, which we trust less, differed from the projected form's by a median of 21%, and had the other sign for 6. In the projected form, second variation came within 10% of self-consistent runs for 56 of the 58 of those that had both."}, "notes": ["In the calculated order, spins are parallel out to 2.89 Å, and opposed in all of the Fe1–Fe2 pairs at 3.00 Å and in none of the Fe1–Fe1 pairs at 4.13 Å. An element's sites are numbered as they come in the structure. The real crystal's pattern can be another.", "The anisotropy is for 0 K, and includes the dipolar energy. We haven't tested the orbital moments against measurements.", "The remaining notes are on the crystal's structure and ground state.", "r²SCAN puts the magnetic metals Cr, Fe and Co too low in energy beside many of their compounds, so one that has been made can seem unstable, most of all where that element is among its competing phases.", "r²SCAN can give a metal moments that are too large, or that the real one lacks, and can choose the wrong order."], "caution": "The crystal's structure or ground state is in some doubt; see the notes after the results.", "values": {"anisotropy_constant_MJ_per_m3": -0.2, "anisotropy_energy_meV_per_magnetic_atom": -0.035, "easy_plane_at_right_angles_to": "c", "direction_is_clear_of_the_k_point_error": true, "spin_magnetisation_T": 0.1, "orbital_moments_μB": {"spins along c": {"Ti": -0.007, "Fe1": 0.016, "Fe2": 0.015}, "spins along a": {"Ti": 0.001, "Fe1": 0.03, "Fe2": 0.01}}}, "structure": {"cell": {"a": 4.134, "c": 7.643}, "sites": [["Ti", "2d", "1/3", "2/3", 0.2102], ["Fe", "2c", 0, 0, 0.3454], ["Fe", "2d", "1/3", "2/3", 0.8931], ["Al", "1a", 0, 0, 0], ["Al", "2d", "1/3", "2/3", 0.5742]], "relaxed_in": "r²SCAN", "starting_structure": "a calculated one from the Alexandria database"}, "ground_state": {"method": "r²SCAN", "program": "dft", "energy_above_hull_meV_per_atom": 22, "magnetic_order": "ferrimagnetic", "kind_of_order_is_decided_in_this_method": false}, "notes_on_the_results": {"notes": ["Spin–orbit coupling is added to the collinear state by second variation. In r²SCAN the spin moments within atomic spheres are Ti −0.08, Fe1 1.31, Fe2 −0.57 μB.", "The spins lie in the plane at right angles to c. Along c they cost 0.0346 meV per magnetic atom more, so K = −0.196 MJ/m³, to within about 0.013 from the k-points and how they are summed.", "In meV per magnetic atom, the energy along a less that along c is made of −0.040 from spin–orbit coupling in second variation with smearing, +0.005 from removing the smearing and +0.001 from the dipolar fields between the atoms (without a sample's shape). Half the change in each element's spin–orbit energy is Ti −0.008, Fe −0.033, Al +0.000. That splits what two elements cause together equally between them, and would add up to the first part if second order were exact.", "Orbital moments are means over a site's atoms, projected on orthogonalised (Löwdin) atomic orbitals, in second variation, and positive where parallel to the atom's spin.", "The anisotropy field 2|K|/M would be 4.8 T, but no field, magnetic hardness or energy product is given as a value where μ₀M is under 0.2 T.", "The dipolar part is summed over the spin density of the run without spin–orbit coupling. It leaves out each atom's field on itself, taking an atom to be all the points that lie nearest to it. With touching spheres as the atoms, it would be +0.0011 meV per magnetic atom, in place of +0.0010.", "In its projected form, r²SCAN sees the spin density only along the direction that is being tested, so a tilt of the spins away from that direction has no exchange field.", "The finest k-mesh has 3,240 points. The directions' energies are summed on it by tetrahedra, which have no smearing but converge more slowly with the k-mesh. The density, the spin and orbital moments and the elements' shares have a Gaussian smearing of 0.1 eV. The PAW data and the cutoff, of 561 eV, are the defaults of the DFT code.", "The remaining notes are on the crystal's structure and ground state.", "The magnetic order is undecided, since the lowest states are too close to rank with confidence."]}, "run_times": {"this_property": ["r²SCAN single point (9 atoms, 405 k-points, spin-polarised): 26 s on 4 vCPUs (Intel Xeon).", "NumPy and SciPy, dipolar sum over the spin density: 5 s on 4 vCPUs (Intel Xeon).", "r²SCAN single point with force-theorem magnetic anisotropy, continued from the converged state (9 atoms, 405 k-points, 3,240-point k-mesh for the non-self-consistent bands, spin-polarised): 2.9 min on 4 vCPUs (Intel Xeon).", "Together these used 14 vCPU-minutes."]}}